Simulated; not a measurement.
{"formula": "CrIrP", "space_group": "Pnma", "property": "magnetic ground state among collinear orders", "method": {"name": "r²SCAN", "program": "dft", "known_error": "On metals of V to Ni other than oxides and halides in our tests, it told rightly whether a magnet has a net moment or is an antiferromagnet in 82 of 96, made strong magnets' net moments 14% too large on average, and gave moments to 13 of 22 that have no magnetic order. Its competing phases and elements may have used any of our builds. Put on one zero, their energies agreed within 0.13 meV per atom in nine of ten, but about one magnetic run in fifty ended in another state."}, "notes": ["The moments are spins alone, and a site's is that within a sphere whose radius is about 0.4 of its atom's shortest bond.", "The values with spin–orbit coupling rest on a further run, with no atom moved and the spins started along c. All the others leave it out.", "Plain r²SCAN's moments in the antiferromagnetic metals that we tested were about right where the measured ones are large, but 1 to 2 μB too high where those are about 2 μB or less. Plain r²SCAN also gives moments, small or large, to many metals that have no magnetic order.", "r²SCAN's large moments on Cr made several metals' volumes over 5% too large in our tests."], "caution": "Some of these results are doubtful; see the notes after them.", "values": {"magnetic_order": "antiferromagnetic", "kind_of_order_is_decided_in_this_method": true, "net_moment_μB_per_formula_unit": 0.0, "site_moments_μB": {"Cr": [3.14, -3.14], "Ir": [0.07, -0.07, 0.0]}, "with_spin_orbit": {"sizes_of_spin_moments_μB": {"Cr": 3.14}}, "without_it_on_the_same_k_points": {"sizes_of_spin_moments_μB": {"Cr": 3.14}}, "list_of_orders": [{"order": "the ground state's order (spins opposed in all of the Cr–Cr pairs at 3.11 Å and half at 3.26 Å)", "energy_meV_per_magnetic_atom": -134}, {"order": "spins opposed in none of the Cr–Cr pairs at 3.11 Å and all at 3.26 Å", "energy_meV_per_magnetic_atom": -60}, {"order": "spins opposed in half of the Cr–Cr pairs at 3.11 Å and half at 3.26 Å", "energy_meV_per_magnetic_atom": -40}, {"order": "spins opposed in half of the Cr–Cr pairs at 3.11 Å and all at 3.26 Å", "energy_meV_per_magnetic_atom": -38}, {"order": "parallel spins", "energy_meV_per_magnetic_atom": 0}]}, "structure": {"cell": {"a": 6.23, "b": 3.72, "c": 7.084}, "sites": [["Cr", "4c", 0.0247, 0.25, 0.1613], ["Ir", "4c", 0.154, 0.25, 0.5719], ["P", "4c", 0.2716, 0.25, 0.876]], "relaxed_in": "r²SCAN", "starting_structure": "a calculated one from the Alexandria database"}, "ground_state": {"method": "r²SCAN", "program": "dft", "energy_above_hull_meV_per_atom": 0}, "notes_on_the_results": {"notes": ["By their coarse meshes of k-points, the list's energies can be several meV off.", "Spins are opposed in all of the Cr–Cr pairs at 2.96 Å and in half at 3.36 Å. The spins form (101) layers 1.5 to 3.2 Å apart, two up and two down.", "This is the lowest state found from 13 collinear starts. The list's distances and energies, per Cr, are from rougher runs with fewer k-points, on the structure relaxed from parallel spins. With the two compared states relaxed and with the full k-points, this state lies 173 meV per Cr below parallel spins. The list leaves out further states, from −36 up.", "In its magnetic order, a distortion strains the crystal by up to 0.2% and shifts atoms by up to 0.03 Å, which is averaged out in the structure that is given.", "The ground state's bands, in r²SCAN, touch or overlap only slightly, and that functional can close a real gap."]}}